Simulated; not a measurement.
{"formula": "CdC12N2H10Br2", "space_group": "P-1", "property": "band gap under pressure", "method": {"name": "r²SCAN+rVV10, from cells of slightly less and more volume with the shape and atoms relaxed, at 0 K", "program": "dft", "known_error": "In our tests of r²SCAN on nine mostly stiff crystals without moments, the gap's dE/d ln V was on average 1.0 eV from the measured one and its dE/dP 7 meV per GPa, though a soft crystal's error per GPa can be many times that."}, "notes": ["Its molecules, chains or layers are only weakly bound to one another, so the modulus, and any slope per GPa, is rough.", "The remaining notes are on the crystal's structure and ground state.", "The gap in r²SCAN+rVV10 is typically 20 to 30% too narrow, by our tests."], "structure": {"cell": {"a": 3.866, "b": 8.739, "c": 9.343, "alpha": 77.65, "beta": 86.9, "gamma": 82.24}, "sites": [["N", "2i", 0.0608, 0.8333, 0.8277], ["H", "2i", 0.1381, 0.3499, 0.0294], ["H", "2i", 0.1403, 0.5176, 0.2108], ["H", "2i", 0.176, 0.6258, 0.3904], ["H", "2i", 0.2823, 0.8492, 0.4724], ["H", "2i", 0.2613, 1.003, 0.6696], ["Cd", "1a", 0, 0, 0], ["C", "2i", 0.0447, 0.3107, 0.141], ["C", "2i", 0.0653, 0.5687, 0.4943], ["C", "2i", 0.0467, 0.4035, 0.2435], ["C", "2i", 0.068, 0.6528, 0.6122], ["C", "2i", 0.1862, 0.8012, 0.5819], ["C", "2i", 0.1757, 0.8869, 0.6908], ["Br", "2i", 0.5285, 0.8109, 0.1658]], "relaxed_in": "r²SCAN+rVV10", "starting_structure": "a measured one from the Crystallography Open Database"}, "values": {"gap_slope_with_pressure_meV_per_GPa": -120, "gap_slope_with_log_volume_eV": 1.92, "least_direct_gap_slope_with_log_volume_eV": 1.91, "hydrostatic_bulk_modulus_GPa": 15.9}, "ground_state": {"method": "r²SCAN+rVV10", "program": "dft", "energy_above_hull_meV_per_atom": 191, "band_gap_eV": 2.48, "magnetic_order": "none"}, "notes_on_the_results": {"notes": ["With 2% less and more volume (steps of 0.02 in ln V), and the shape and atoms relaxed, the pressure changes by +0.35 and −0.29 GPa, which is a bulk modulus of 15.9 GPa. Each 1% of volume changes a by 0.38%, b by 0.24% and c by 0.24%, and the angles too.", "The r²SCAN+rVV10 gap changes by −41 meV when squeezed and by +36 meV when stretched, so dE/d ln V is 1.92 eV and dE/dP is −120.4 meV per GPa.", "The gap stays direct, so the least direct gap has nearly the same slope."]}, "run_times": {"this_property": ["r²SCAN+rVV10 relaxation in a fixed cell, 11 runs (27 atoms, 144 k-points): from 15 s (1 step) to 45 s (7 steps) on 16 vCPUs (AMD EPYC), summing to 5.5 min.", "r²SCAN+rVV10 single point with band energies, 3 runs (27 atoms, bands at 85 k-points): from 11 s (36 k-points) to 14 s (40 k-points) on 16 vCPUs (AMD EPYC), summing to 37 s.", "Together these used 99 vCPU-minutes."]}}